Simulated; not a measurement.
{"formula": "CoSbP", "space_group": "P2_1/c", "property": "Mössbauer parameters", "of": {"nucleus": "121Sb"}, "method": {"name": "r²SCAN", "program": "dft", "known_error": "In our tests its isomer shifts missed 16 measured ones by 0.5 mm/s on average, and its quadrupole couplings missed 83 measured ones of various elements, three of them Sb's, by 10% in the median."}, "notes": ["The parameters are for atoms at rest. Velocities are for the γ ray of 37.13 keV. The coupling is eQVzz, for the ground level's tabulated quadrupole moment Q of −543 mb (Stone, IAEA, INDC(NDS)-0833, 2021).", "The isomer shift is against InSb, from the density at the nucleus by a straight line that is fitted to the measured shifts of 16 sites. In our tests that line put InSb itself at +0.47 mm/s, and not at zero. How well it ranks similar crystals hasn't been tested.", "Spin–orbit coupling is left out, which can move the gradients at and beside Sb. In our tests it moved some heavy elements' by next to nothing, and Bi's in Bi₂Se₃ by over half.", "The remaining notes are on the crystal's structure and ground state.", "r²SCAN puts the magnetic metals Cr, Fe and Co too low in energy beside many of their compounds, so one that has been made can seem unstable, most of all where that element is among its competing phases."], "caution": "The crystal's structure or ground state is in some doubt; see the notes after the results.", "structure": {"cell": {"a": 6.02, "b": 5.94, "c": 6.021, "beta": 114.91}, "sites": [["Co", "4e", 0.2014, 0.0183, 0.2026], ["Sb", "4e", 0.3442, 0.6271, 0.1401], ["P", "4e", 0.1443, 0.1419, 0.8342]], "relaxed_in": "r²SCAN", "starting_structure": "a calculated one from the Alexandria database"}, "values": {"sites": {"Sb": {"isomer_shift_mm_per_s": -0.45, "quadrupole_coupling_mm_per_s": 4.28, "Vzz_1e21_V_per_m2": -9.76, "asymmetry": 0.47, "Vzz_axis": "towards a neighbouring Co"}}}, "ground_state": {"method": "r²SCAN", "program": "dft", "energy_above_hull_meV_per_atom": 34, "magnetic_order": "none"}, "notes_on_the_results": {"notes": ["By Löwdin's projections, Sb's valence shell holds 1.68 s and 3.19 p electrons, of which the p orbital along the axis of Vzz holds 1.14 electrons, and the two across it 1.02 each on average. These counts move charge from anions to cations, so they compare only between sites with like neighbours, and to about 0.03 electron. In our tests an imbalance of under 0.2 electron followed the gradient poorly. In a few test crystals an s electron was worth about −19 mm/s of shift, and a p electron +1.", "The remaining notes are on the crystal's structure and ground state.", "In r²SCAN, a gap as narrow as this crystal's is often half the real one, or less."]}, "run_times": {"this_property": ["r²SCAN single point with electric field gradients (12 atoms, 192 k-points): 22 s on 4 vCPUs (AMD EPYC).", "r²SCAN single point (12 atoms, 192 k-points): 33 s on 4 vCPUs (AMD EPYC).", "Together these used 3.7 vCPU-minutes."]}}